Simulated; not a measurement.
{"series": "Loss of OiPr from Ge(OiPr)ₙCl₄₋ₙ as a radical, in the gas", "what_changes": "the number of OiPr ligands, n", "about": "These values are gathered from the members' own records, and the series may have further members that aren't given here. A pair of members is compared in the methods that have both. The methods disagree on it if two put it in opposite orders, each by more than any stated margin, and it's otherwise too close to tell if one is within that margin. Signs are counted likewise. A percentage is null where the mean size is within the margin. Agreement between methods doesn't show that they're right.", "quantities": [{"quantity": "the reaction's enthalpy at 298 K, in kJ/mol", "methods_and_checks": ["Single points, in Gaussian bases, on PBE0-D3(BJ) structures, with shared vibrational and spin–orbit terms. CCSD(T) is in a triple-zeta basis, with MP2's correction to quadruple zeta. A member may never have been made. The check that follows covers only the members that are marked as within it. On 36 measured main-group bond enthalpies (nearly all to H, halogens or alkyls, and none of them to Ga or In), ωB97M-V is off by a mean of 10 kJ/mol (3.1%), and passes the marks that were set beforehand."], "members": [{"member": "GeCl3(OiPr)", "ωB97M-V": 358.8, "PBE0-D3(BJ)": 342.0, "r²SCAN-D4": 335.7, "ωB97M(2)": 377.0, "CCSD(T)": 380.6}, {"member": "GeCl2(OiPr)2", "ωB97M-V": 365.3, "PBE0-D3(BJ)": 347.0, "r²SCAN-D4": 339.2, "ωB97M(2)": 380.9, "CCSD(T)": 386.4}, {"member": "GeCl(OiPr)3", "ωB97M-V": 377.1, "PBE0-D3(BJ)": 359.0, "r²SCAN-D4": 348.8, "ωB97M(2)": 391.1, "CCSD(T)": 398.3}, {"member": "Ge(OiPr)4", "ωB97M-V": 391.3, "PBE0-D3(BJ)": 371.8, "r²SCAN-D4": 362.0, "ωB97M(2)": 402.1}], "agreement": {"margin": 4.0, "all methods": {"on_each_member's_sign": {"agree": 4, "disagree": 0}, "on_each_pair's_order": {"agree": 5, "disagree": 0, "too_close_to_tell": 1}}, "PBE0-D3(BJ) against ωB97M-V": {"on_each_member's_sign": {"agree": 4, "disagree": 0}, "on_each_pair's_order": {"agree": 6, "disagree": 0}, "mean_difference": -18.2, "mean_absolute_difference_as_percent_of_the_mean_size": 4.9, "mean_absolute_difference_in_changes_between_members_as_percent_of_their_mean_size": 7.6}, "r²SCAN-D4 against ωB97M-V": {"on_each_member's_sign": {"agree": 4, "disagree": 0}, "on_each_pair's_order": {"agree": 5, "disagree": 0, "too_close_to_tell": 1}, "mean_difference": -26.7, "mean_absolute_difference_as_percent_of_the_mean_size": 7.2, "mean_absolute_difference_in_changes_between_members_as_percent_of_their_mean_size": 19.0}, "ωB97M(2) against ωB97M-V": {"on_each_member's_sign": {"agree": 4, "disagree": 0}, "on_each_pair's_order": {"agree": 5, "disagree": 0, "too_close_to_tell": 1}, "mean_difference": 14.6, "mean_absolute_difference_as_percent_of_the_mean_size": 3.9, "mean_absolute_difference_in_changes_between_members_as_percent_of_their_mean_size": 21.8}, "CCSD(T) against ωB97M-V": {"on_each_member's_sign": {"agree": 3, "disagree": 0}, "on_each_pair's_order": {"agree": 3, "disagree": 0}, "mean_difference": 21.4, "mean_absolute_difference_as_percent_of_the_mean_size": 5.8, "mean_absolute_difference_in_changes_between_members_as_percent_of_their_mean_size": 3.8}}}, {"quantity": "the length of the bond that breaks, in Å", "methods_and_checks": ["Relaxed in PBE0-D3(BJ), in the DFT code. On 33 measured gas-phase bond lengths, PBE0-D3(BJ) is off by a mean of 0.009 Å (0.5%), and passes the marks that were set beforehand."], "members": [{"member": "GeCl3(OiPr)", "PBE0-D3(BJ)": 1.731}, {"member": "GeCl2(OiPr)2", "PBE0-D3(BJ)": 1.742}, {"member": "GeCl(OiPr)3", "PBE0-D3(BJ)": 1.739}, {"member": "Ge(OiPr)4", "PBE0-D3(BJ)": 1.751}]}]}